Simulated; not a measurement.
{"formula": "Rb2AcPuS4", "space_group": "P2/m", "property": "relaxed structure and formation energy", "method": {"name": "r²SCAN+rVV10", "program": "dft", "known_error": "On compounds of Pa to Cm in our tests, with or without rVV10, it missed over 50 measured formation enthalpies by 0.07 to 0.08 eV per atom and 147 volumes by 2.2% on average."}, "notes": ["A learned potential took the relaxation's first steps, and DFT finished it. No distortion of lower symmetry was looked for, except any that an order of spins or orbitals brings, so the crystal may be unstable against one.", "The values with spin–orbit coupling rest on a further run, with no atom moved and the spins started along c. All the others leave it out. With Pa to Cm we haven't tested the coupling's effect on the formation energy against measurement, and it can differ much between functionals and between programs.", "The hull is built from a list of measured and predicted phases of these elements, in the same method. Most of those were relaxed by a learned potential and then loosely by DFT, which in a few left the potential's cell as it was.", "In our tests the cohesive energies of Th to Cm missed by up to 1 eV per atom.", "The density takes Pu's mass number as 244.", "A label such as Rb1 counts that element's sites, in the structure's order.", "The formation energy is relative to bcc Rb, fcc Ac, distorted δ-Pu (not its usual form, antiferromagnetic in r²SCAN+rVV10, unlike the real metal) and orthorhombic S₈.", "Our list of phases has no other structure of this formula, so none was compared.", "A partly filled 5f shell has several states in r²SCAN, and a calculation can end in one that is up to 0.1 eV per atom above the lowest, with another gap and another ranking of the magnetic orders.", "The moments on plutonium are the spins alone, without the orbital moment, which opposes the spin and is usually as large or larger. The real moments on plutonium, and their order, may be quite different, or they may vanish. With five 5f electrons plutonium's real moment is about 1 μB at most, and with six it is zero, so a larger spin here doesn't mean a larger real moment.", "Actinium and plutonium have no stable isotopes, so this crystal is radioactive.", "With spin–orbit coupling a gap in r²SCAN+rVV10 is usually too narrow, so it needn't be nearer the real one than the gap without.", "r²SCAN+rVV10 can choose the wrong magnetic order, or give one to a crystal that really has none."], "caution": "Some of these results are doubtful; see the notes after them.", "values": {"formation_energy_eV_per_atom": -2.054, "energy_above_hull_meV_per_atom": 14, "cohesive_energy_eV_per_atom": 4.74, "band_gap_eV": 0.75, "gap_is_direct": false, "least_direct_gap_eV": 0.82, "density_g_per_cm3": 5.24, "volume_Å3_per_atom": 30.5, "magnetic_order": "ferromagnetic", "kind_of_order_is_decided_in_this_method": false, "net_moment_μB_per_formula_unit": 5.0, "formation_energy_with_spin_orbit_eV_per_atom": -2.043, "band_gap_with_spin_orbit_eV": 0.6, "dimensions_of_bonding": 3, "is_polar": false, "nearest_neighbours_Å": {"Pu–S": 2.84, "Ac–S": 2.98, "Rb–S": 3.31}, "neighbours": {"Rb1": "6 S (2 at 3.42 and 4 at 3.43 Å) [RbS₆ octahedron, angles 78 to 102°]", "Rb2": "6 S (2 at 3.31 and 4 at 3.32 Å) [RbS₆ octahedron, angles 77 to 103°]", "Ac": "6 S at 2.98 Å [AcS₆ octahedron, angles 83 to 97°]", "Pu": "6 S (2 at 2.84 and 4 at 2.86 Å) [PuS₆ octahedron, angles 82 to 98°]", "S1": "1 Pu at 2.84 Å, 2 Ac at 2.98 Å and 3 Rb (2 at 3.32 and 1 at 3.42 Å)", "S2": "2 Pu at 2.86 Å, 1 Ac at 2.98 Å and 3 Rb (1 at 3.31 and 2 at 3.43 Å)"}, "lowest_mixture_of_other_formulas": [{"formula": "RbAcS2", "space_group": "R-3m", "share_of_atoms": 0.5, "formation_energy_eV_per_atom": -2.184, "structure_is_by_analogy": true}, {"formula": "RbPuS2", "space_group": "R-3m", "share_of_atoms": 0.5, "formation_energy_eV_per_atom": -1.953, "structure_is_by_analogy": true}], "energy_above_that_mixture_meV_per_atom": 14}, "structure": {"cell": {"a": 7.435, "b": 4.317, "c": 7.998, "beta": 108.14}, "sites": [["Rb", "1a", 0, 0, 0], ["Rb", "1e", 0.5, 0.5, 0], ["Ac", "1f", 0, 0.5, 0.5], ["Pu", "1g", 0.5, 0, 0.5], ["S", "2m", 0.2483, 0, 0.7045], ["S", "2n", 0.2808, 0.5, 0.3027]], "relaxed_in": "r²SCAN+rVV10", "before_relaxation": {"source": "a calculated one from the Alexandria database", "space_group": "P2/m", "cell": {"a": 7.497, "b": 4.312, "c": 8.088, "beta": 107.96}, "sites": [["Rb", "1a", 0, 0, 0], ["Rb", "1e", 0.5, 0.5, 0], ["Ac", "1f", 0, 0.5, 0.5], ["Pu", "1g", 0.5, 0, 0.5], ["S", "2m", 0.2473, 0, 0.7016], ["S", "2n", 0.2843, 0.5, 0.3084]]}}, "notes_on_the_results": {"notes": ["The lowest orders that were compared lie within 1 meV per magnetic atom of each other, so in this method the crystal would order only below about 10 K, if at all, unless other pairs of spins couple more strongly.", "Through its 6 S, Ac shares edges with 2 Ac and 4 Pu. Through its 6 S, Pu shares edges with 4 Ac and 2 Pu. That count leaves out Rb.", "The magnetic order is undecided, since the lowest states are too close to rank with confidence.", "The band gap is indirect, from the zone-boundary point k = (0.5, 0.5, −0.5) to the zone-boundary point k = (0, 0.5, 0.5). Both edges of the gap belong to the majority spin. The least direct gap within one spin lies at the zone-boundary point k = (0.5, 0.5, 0). r²SCAN puts the filled 5f levels of plutonium too high and the empty ones too low, so the real gap may be much wider than r²SCAN's. Here k is in the reciprocal axes of the conventional cell.", "Spin–orbit coupling changes the gap by at most a third, and on average narrows the direct gaps by under a third of the least one, so the bands are taken not to be inverted by it."]}, "run_times": {"relaxation_and_ground_state": ["The learned potential PET-OMat, first guess at the structure, which DFT may not use (8 atoms): 7 s on 4 vCPUs (AMD EPYC).", "r²SCAN+rVV10 single point, 4 runs (8 atoms, spin-polarised): from 73 s to 1.7 min (both of those: 80 k-points, light settings) on 4 vCPUs (Intel Xeon), summing to 5.6 min.", "r²SCAN+rVV10 single point, 13 runs (spin-polarised): from 23 s (16 atoms, 40 k-points, light settings) to 1.7 min (16 atoms, 80 k-points) on 16 vCPUs (Intel Xeon), summing to 10 min.", "r²SCAN+rVV10 relaxation (8 atoms, 80 k-points, spin-polarised, 6 steps): 3.3 min on 16 vCPUs (Intel Xeon).", "r²SCAN+rVV10 single point with band energies, 2 runs (8 atoms, 160 k-points, spin-polarised): 40 s (bands at 15 k-points) and 86 s (bands at 146 k-points) on 16 vCPUs (Intel Xeon).", "r²SCAN+rVV10 single point with band energies (8 atoms, 54 k-points, bands at 14 k-points, spin-polarised): 1.7 min on 4 vCPUs (Intel Xeon).", "r²SCAN+rVV10+SOC single point with band energies, 2 runs (8 atoms, 54 k-points): 2.0 min (bands at 14 k-points) and 5.5 min (with a search for the band edges over many further k-points) on 16 vCPUs (Intel Xeon).", "Together these used 6.6 vCPU-hours."]}}